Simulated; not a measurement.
{"formula": "CeCoGa", "space_group": "C2/m", "property": "electric field gradients and quadrupole couplings", "method": {"name": "r²SCAN", "program": "dft", "known_error": "In our tests on 74 crystals, 83 quadrupole couplings of various elements lay typically 10% from the measured ones, and within 25% four times in five, though small ones can be far off."}, "notes": ["The gradients are for atoms at rest. Vzz is the tensor's principal value of largest size. A coupling is the size of eQVzz/h, for the isotope's tabulated quadrupole moment Q (Stone, IAEA, INDC(NDS)-0833, 2021).", "Spin–orbit coupling is left out, which can move the gradients at and beside Ce. In our tests it moved some heavy elements' by next to nothing, and Bi's in Bi₂Se₃ by over half.", "The remaining notes are on the crystal's structure and ground state.", "r²SCAN leaves the 4f electron of trivalent Ce at the Fermi level, which can make an insulator a metal. A partly filled 4f shell has several states in r²SCAN, and a calculation can end in one that is up to 0.1 eV per atom above the lowest."], "caution": "Some of these results are doubtful; see the notes after them.", "values": {"sites": {"Ce": {"Vzz_1e21_V_per_m2": null}, "Co": {"Vzz_1e21_V_per_m2": 16.8, "asymmetry": 0.05, "isotope": "59Co", "quadrupole_coupling_size_MHz": 171, "highest_NQR_line_MHz": 36.6}, "Ga": {"Vzz_1e21_V_per_m2": -6.19, "asymmetry": 0.97, "isotope": "69Ga", "quadrupole_coupling_size_MHz": 25.6, "highest_NQR_line_MHz": 14.7}}}, "structure": {"cell": {"a": 11.196, "b": 4.409, "c": 4.667, "beta": 109.19}, "sites": [["Ce", "4i", 0.1292, 0, 0.3504], ["Co", "4i", 0.1878, 0, 0.8287], ["Ga", "4i", 0.4154, 0, 0.1673]], "relaxed_in": "r²SCAN", "starting_structure": "a calculated one from the Materials Project"}, "ground_state": {"method": "r²SCAN", "program": "dft", "energy_above_hull_meV_per_atom": 0, "magnetic_order": "none"}, "notes_on_the_results": {"notes": ["In 10²¹ V/m², Vzz comes out as +22.0 (asymmetry 0.07) at Ce. That isn't given as a value, since the f shell may be partly filled, and this calculation can't be relied on for which of its orbitals are filled.", "By Löwdin's projections, Ga's p orbital along the axis of Vzz holds 0.84 electrons, and the two across it 0.75 each on average. These counts move charge from anions to cations, so they compare only between sites with like neighbours, and to about 0.03 electron. In our tests an imbalance of under 0.2 electron followed the gradient poorly.", "At Co, a coarser mesh of k-points may change the gradient by up to a quarter, or by 0.04 × 10²¹ V/m² where it is small.", "Where the asymmetry is near 1, Vzz's sign and axis say little.", "The remaining notes are on the crystal's structure and ground state.", "Learned potentials relaxed some other structures of this formula and put them higher, and DFT didn't calculate them, so one may still be lower."]}, "run_times": {"this_property": ["r²SCAN single point with electric field gradients, 2 runs (6 atoms): 40 s (1,890 k-points) and 89 s (3,840 k-points) on 16 vCPUs (AMD EPYC).", "r²SCAN single point (6 atoms, 864 k-points): 68 s on 4 vCPUs (AMD EPYC).", "Together these used 39 vCPU-minutes."]}}